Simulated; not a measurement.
{"formula": "CaS", "space_group": "Fm-3m", "property": "relaxed structure and ground state", "method": {"name": "rev-vdW-DF2", "program": "VASP 6.6.1", "in_general": "The crystal is relaxed with density functional theory in VASP, a plane-wave PAW code, using rev-vdW-DF2, a nonlocal van der Waals functional, with spin. DFT starts from a learned potential's guess (PET-MAD or PET-OMat) where that lies near the starting structure, and from the starting structure too where the guess goes far. A few collinear magnetic orders are tried wherever a moment survives, and the relaxation keeps the starting symmetry unless such an order lowers it. All this is at 0 K, for perfectly ordered crystals, without zero-point energy, spin–orbit coupling or a Hubbard U. VASP gives the energies, forces and stresses, and our own optimiser moves the atoms and the cell, with the stress corrected for the finite cutoff."}, "structure": {"cell": {"a": 5.66}, "sites": [["Ca", "4a", 0, 0, 0], ["S", "4b", 0.5, 0.5, 0.5]], "relaxed_in": "rev-vdW-DF2", "starting_structure": "a measured one from the Crystallography Open Database", "before_relaxation": {"space_group": "Fm-3m", "cell": {"a": 5.69}, "sites": [["Ca", "4a", 0, 0, 0], ["S", "4b", 0.5, 0.5, 0.5]]}}, "values": {"volume_Å3_per_atom": 22.66, "density_g_per_cm3": 2.64, "formation_energy_eV_per_atom": -2.311, "band_gap_eV": 2.27, "least_direct_gap_eV": 3.1, "magnetic_order": "none"}, "measured": ["Measured at an unlisted temperature: a = 5.690 Å (Wyckoff, Crystal Structures, volume 1, 1963; COD 9008606). The relaxed volume is 1.6% smaller."], "notes_on_the_results": {"notes": ["Relaxed CaS: space group Fm-3m, 2 atoms in the primitive cell, 22.66 Å³ per atom, 2.64 g/cm³", "Neighbours: Ca has 6 S at 2.83 Å [CaS₆ octahedron]. S has 6 Ca at 2.83 Å.", "Formation energy: −2.311 eV per atom, from fcc Ca (space group Fm-3m) and orthorhombic S₈ (space group Fddd).", "Magnetism: no moments survive from a start with parallel spins.", "Band gap (rev-vdW-DF2): 2.27 eV, indirect, from Γ to X. The least direct gap is 3.10 eV, at X."]}, "run_times": {"this_calculation": ["VASP, rev-vdW-DF2 single point, 2 runs (2 atoms): 12 s (5×5×5 k-mesh, spin-polarised, light settings) and 12 s (432 k-points) on 16 vCPUs.", "The learned potential PET-OMat, finite-difference Hessian to precondition DFT's relaxation (2 atoms): 8 s on 4 vCPUs (AMD EPYC).", "VASP, rev-vdW-DF2 relaxation (2 atoms, 5×5×5 k-mesh, 3 steps): 26 s on 16 vCPUs (AMD EPYC).", "VASP, rev-vdW-DF2 single point with band energies (2 atoms, 6×6×6 k-mesh, bands at 56 k-points): 14 s on 16 vCPUs (Intel Xeon).", "Together these used 18 vCPU-minutes."]}}